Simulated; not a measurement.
{"material": "amorphous SiO₂/largely crystalline HfO₂ with an oxide layer of 50% Al and 50% Na", "family": "dipole layers between amorphous silica and largely crystalline hafnia", "design": {"dopant": "Na", "codopant": "Al", "share": 50}, "added_cations_1e14_per_cm2": {"Al": 3.63, "Na": 3.63}, "method": "Learned potentials made this structure. NEP89 quenched the two films, and PET-MAD relaxed them, and then, with every mass set to 25 u, melted the middle of the stack at 5000 K, held it at 3200 K for 4.5 ps, cooled it to 1400 K in 9 ps and then to 100 K, and relaxed it. r²SCAN at 500 eV (PAW, Γ point, dipole correction) then relaxed it for up to 12 steps, towards 0.12 eV/Å. Atoms tagged 0 stayed where the potentials put them, and those tagged 2 moved as one body. The undoped stacks' and crystalline oxides' values were calculated beforehand in the DFT code, with the same PAW files. A threshold shift is the vacuum step of a blank, which is the same stack with a layer of HfO₂, less this stack's.", "check_against_measurements": "This method missed its check: for six elements, differences between mean shifts were 0.32 V off, where 0.25 was allowed and predicting no change gives 0.44. That supports a large change's direction, and not its size. The other quantities are unchecked. Measured with Al alone, in other stacks: +40 mV for each 10¹⁴/cm² (Suarez-Segovia et al., IEEE Electron Device Letters), and +0.12 V for 0.56 nm of its oxide (Zheng et al., IEEE Transactions on Electron Devices, 2022). No measured shift was compared for Na.", "limits": "There is no silicon channel, gate metal or fixed charge, and the layer was put at the interface by hand. The potentials have no explicit long-range electrostatics. PET-MAD's energies favour large dipoles more than r²SCAN's do, so it probably exaggerates differences between layers. The slab's free faces can set its gap. The melt's height is fixed by an assumed volume for each oxide, which the added thickness mostly repeats.", "note": "This is one small glass. Its step scatters from glass to glass by 0.6 to 1.2 V, depending on the layer, so only the mean of many is a prediction. A state's shares are as the DFT code divides it among the atoms, and another division would give other shares.", "zero_of_the_shifts": "The blank only adds HfO₂ to HfO₂, which should shift nothing, yet its vacuum step lies 0.26 ± 0.05 V from that of the stack with no layer, for an unknown cause. So the zero of these shifts is unsure by about that much, and those from the blank were mostly more negative than the measured ones.", "threshold_shift_of_all_cells_V": {"mean": -0.811, "standard_error": 0.077, "cells": 125, "mean_from_the_stack_with_no_layer": -0.545}, "r2SCAN": {"vacuum_step_hafnia_less_silica_eV": -0.222, "slab_gap_eV": 3.166, "highest_filled_state_shares": {"Si": 0.0, "O": 0.93, "Hf": 0.07, "Na": 0.0, "Al": 0.0}, "lowest_empty_state_shares": {"Si": 0.0, "O": 0.39, "Hf": 0.6, "Na": 0.0, "Al": 0.0}, "threshold_shift_V": -1.562, "largest_force_left_eV_per_angstrom": 0.086, "dopants": {"Al": {"effective_coordination_number": 4.42, "oxygen_bond_angstrom": 1.791, "share_of_its_oxygens_on_Si": 0.39, "share_of_its_oxygens_on_Hf": 0.72}, "Na": {"effective_coordination_number": 4.51, "oxygen_bond_angstrom": 2.383, "share_of_its_oxygens_on_Si": 0.75, "share_of_its_oxygens_on_Hf": 0.4}}, "Si_O_Si_bridges": 42, "oxygens_on_one_Si": 13, "O_O_bonds": 0}, "structure_from_the_learned_potentials": {"cell_angstrom": [10.5, 10.5, 28.0], "elements": "Si Si Si O O Si O Si O O O O O Si O Si O Si O O O Si O O Si O O O O O Si Si Si O Si Si O Si O O O O Si O Si O O O O O Si Si O O O Si Si O O O Si O O Si O O O O O O O O O O Hf O Hf Hf Hf O O Hf O O O O O O Hf Hf O Hf Hf O O Hf Hf O O Hf Hf Hf O O O Hf O Hf O Hf Hf O O O O O Hf O O Hf O O O O O O O O O O Hf O O O O O Hf O O Hf O O O Hf O O O O O Na O Al Al Al Al Na O Na Na O", "tags": "0111111110000101010111011111001000110011111001111100000000010000100101112111222211211221122121221212212121112212111211221111212112112221212222211111111111111111", "positions_angstrom": [[6.223, 4.49, 6.427], [5.844, 4.53, 9.395], [8.109, 2.641, 10.469], [3.02, 1.052, 13.542], [9.633, 7.672, 12.778], [2.718, 5.363, 9.658], [1.26, 4.706, 9.17], [0.542, 7.034, 12.385], [1.398, 2.919, 11.802], [4.187, 0.811, 5.776], [7.568, 8.087, 5.878], [6.368, 3.982, 7.955], [7.666, 4.291, 5.679], [4.983, 5.747, 15.538], [9.73, 7.758, 7.359], [4.375, 0.23, 13.899], [4.166, 2.169, 7.971], [9.068, 0.832, 12.731], [9.373, 4.705, 7.614], [8.448, 2.196, 11.987], [8.621, 10.016, 11.876], [4.594, 9.529, 10.946], [4.89, 8.663, 6.232], [1.699, 7.078, 13.511], [8.281, 8.5, 12.36], [6.432, 5.94, 9.889], [7.707, 7.636, 11.06], [6.387, 9.566, 10.313], [3.679, 10.112, 8.07], [10.27, 10.38, 7.087], [7.317, 10.42, 9.246], [9.988, 9.17, 8.101], [6.169, 7.696, 6.687], [6.127, 0.39, 8.252], [6.387, 7.624, 9.993], [1.612, 4.44, 12.173], [9.416, 6.224, 5.33], [9.2, 7.764, 5.824], [9.383, 3.548, 9.875], [2.649, 6.922, 9.165], [3.393, 6.052, 15.648], [0.902, 7.691, 10.954], [1.914, 8.239, 9.814], [8.571, 9.499, 8.778], [10.389, 3.931, 8.626], [4.938, 7.868, 10.764], [8.045, 1.305, 9.612], [6.702, 3.498, 10.408], [2.698, 5.266, 11.284], [7.401, 8.537, 13.67], [9.216, 4.729, 5.983], [3.746, 9.859, 6.45], [6.428, 7.874, 8.311], [5.076, 3.48, 5.822], [2.205, 9.547, 5.909], [0.645, 10.102, 5.754], [0.906, 2.618, 6.084], [0.977, 9.071, 8.721], [0.717, 1.18, 5.282], [4.183, 4.674, 9.304], [3.995, 2.358, 6.35], [5.842, 6.102, 6.389], [2.51, 2.918, 5.958], [4.596, 0.791, 8.733], [4.423, 0.653, 10.327], [0.59, 2.769, 7.704], [10.373, 3.712, 5.407], [2.922, 9.25, 10.582], [10.183, 8.895, 5.058], [5.607, 6.944, 14.703], [5.556, 1.303, 14.109], [2.11, 4.309, 13.731], [9.722, 4.653, 21.119], [4.401, 0.709, 19.222], [6.193, 1.998, 18.839], [2.975, 4.017, 17.581], [0.973, 0.518, 21.412], [6.222, 8.427, 22.509], [2.718, 3.18, 22.512], [6.222, 9.901, 21.12], [9.928, 9.202, 17.368], [9.441, 2.478, 18.882], [6.221, 1.928, 20.927], [0.975, 3.284, 19.052], [1.015, 0.737, 19.172], [4.47, 1.884, 22.884], [0.971, 1.889, 22.884], [2.844, 1.096, 17.199], [4.303, 10.158, 17.286], [9.721, 3.182, 22.512], [2.723, 9.903, 21.126], [8.051, 9.875, 17.685], [6.218, 3.179, 22.511], [4.557, 3.287, 19.422], [0.971, 7.137, 22.885], [9.724, 8.431, 22.513], [6.121, 2.672, 15.393], [2.722, 1.931, 20.926], [5.579, 5.698, 17.076], [4.471, 0.517, 21.411], [4.469, 5.765, 21.405], [9.304, 4.64, 15.623], [6.224, 7.177, 20.922], [4.375, 6.016, 19.207], [7.967, 1.884, 22.883], [0.924, 10.495, 17.302], [5.433, 3.031, 17.19], [2.82, 2.254, 18.877], [7.972, 7.134, 22.878], [0.97, 5.77, 21.409], [6.506, 7.189, 18.64], [0.967, 4.331, 22.938], [6.245, 0.526, 17.22], [1.331, 6.381, 18.899], [10.288, 3.151, 14.619], [4.47, 4.325, 22.933], [1.176, 4.811, 17.75], [2.363, 9.019, 17.671], [9.727, 1.933, 20.928], [2.722, 8.429, 22.511], [4.231, 9.872, 15.276], [8.036, 3.009, 15.645], [0.254, 5.409, 12.14], [8.001, 0.795, 19.282], [7.97, 4.326, 22.934], [7.696, 3.279, 18.913], [9.724, 9.903, 21.125], [7.838, 5.979, 19.284], [4.643, 9.755, 12.572], [6.22, 4.65, 21.119], [3.033, 7.585, 18.938], [4.754, 8.503, 18.42], [4.473, 7.132, 22.878], [2.72, 7.18, 20.925], [9.732, 7.183, 20.926], [9.431, 1.273, 17.21], [7.97, 5.765, 21.407], [0.7, 5.53, 15.858], [2.718, 4.653, 21.123], [7.971, 0.515, 21.412], [4.473, 9.574, 22.936], [7.97, 9.575, 22.937], [0.974, 9.579, 22.942], [1.341, 2.033, 13.782], [9.741, 4.194, 17.512], [5.312, 4.334, 14.787], [8.603, 0.791, 14.264], [7.693, 8.7, 19.153], [0.702, 0.942, 15.45], [8.592, 5.557, 11.088], [8.277, 6.16, 15.122], [1.986, 5.795, 14.706], [7.204, 7.546, 15.087], [9.472, 1.72, 15.462], [4.648, 4.493, 18.109], [9.663, 7.435, 18.776], [0.191, 0.857, 12.662], [1.985, 0.865, 11.019], [4.156, 7.548, 13.125], [7.153, 8.224, 16.734]]}, "structure_after_r2SCAN": {"cell_angstrom": [10.5, 10.5, 28.0], "elements": "Si Si Si O O Si O Si O O O O O Si O Si O Si O O O Si O O Si O O O O O Si Si Si O Si Si O Si O O O O Si O Si O O O O O Si Si O O O Si Si O O O Si O O Si O O O O O O O O O O Hf O Hf Hf Hf O O Hf O O O O O O Hf Hf O Hf Hf O O Hf Hf O O Hf Hf Hf O O O Hf O Hf O Hf Hf O O O O O Hf O O Hf O O O O O O O O O O Hf O O O O O Hf O O Hf O O O Hf O O O O O Na O Al Al Al Al Na O Na Na O", "tags": "0111111110000101010111011111001000110011111001111100000000010000100101112111222211211221122121221212212121112212111211221111212112112221212222211111111111111111", "positions_angstrom": [[6.223, 4.49, 6.427], [5.805, 4.518, 9.384], [8.079, 2.648, 10.416], [2.852, 1.023, 13.398], [9.564, 7.713, 12.725], [2.696, 5.369, 9.64], [1.245, 4.721, 9.145], [0.447, 7.042, 12.31], [1.31, 2.942, 11.688], [4.187, 0.811, 5.776], [7.568, 8.087, 5.878], [6.368, 3.982, 7.955], [7.666, 4.291, 5.679], [4.812, 5.761, 15.387], [9.73, 7.758, 7.359], [4.214, 0.232, 13.801], [4.166, 2.169, 7.971], [8.979, 0.828, 12.636], [9.373, 4.705, 7.614], [8.357, 2.208, 11.94], [8.561, 10.021, 11.754], [4.577, 9.522, 10.914], [4.89, 8.663, 6.232], [1.587, 7.079, 13.445], [8.215, 8.518, 12.271], [6.373, 5.924, 9.884], [7.694, 7.617, 10.984], [6.358, 9.57, 10.305], [3.679, 10.112, 8.07], [10.27, 10.38, 7.087], [7.312, 10.414, 9.25], [9.988, 9.17, 8.101], [6.169, 7.696, 6.687], [6.127, 0.39, 8.252], [6.357, 7.6, 9.968], [1.514, 4.451, 12.098], [9.416, 6.224, 5.33], [9.2, 7.764, 5.824], [9.36, 3.545, 9.853], [2.639, 6.924, 9.133], [3.23, 6.092, 15.54], [0.858, 7.692, 10.901], [1.902, 8.232, 9.796], [8.571, 9.499, 8.778], [10.389, 3.931, 8.626], [4.912, 7.864, 10.723], [8.039, 1.313, 9.561], [6.659, 3.488, 10.388], [2.642, 5.287, 11.264], [7.273, 8.566, 13.53], [9.216, 4.729, 5.983], [3.746, 9.859, 6.45], [6.428, 7.874, 8.311], [5.076, 3.48, 5.822], [2.205, 9.547, 5.909], [0.645, 10.102, 5.754], [0.906, 2.618, 6.084], [0.977, 9.071, 8.721], [0.717, 1.18, 5.282], [4.146, 4.658, 9.285], [3.995, 2.358, 6.35], [5.842, 6.102, 6.389], [2.51, 2.918, 5.958], [4.596, 0.791, 8.733], [4.407, 0.651, 10.317], [0.59, 2.769, 7.704], [10.373, 3.712, 5.407], [2.906, 9.239, 10.556], [10.183, 8.895, 5.058], [5.434, 6.941, 14.522], [5.37, 1.331, 13.992], [1.964, 4.304, 13.67], [9.45, 4.701, 20.95], [4.154, 0.756, 19.056], [5.944, 2.061, 18.687], [2.7, 4.061, 17.415], [0.701, 0.566, 21.243], [5.95, 8.474, 22.34], [2.446, 3.228, 22.342], [5.95, 9.948, 20.951], [9.674, 9.236, 17.199], [9.18, 2.516, 18.726], [5.95, 1.976, 20.758], [0.713, 3.317, 18.918], [0.758, 0.768, 19.01], [4.198, 1.931, 22.715], [0.7, 1.936, 22.716], [2.602, 1.135, 17.046], [4.058, 10.199, 17.169], [9.45, 3.23, 22.343], [2.451, 9.951, 20.957], [7.801, 9.92, 17.497], [5.947, 3.226, 22.342], [4.291, 3.34, 19.262], [0.7, 7.184, 22.716], [9.453, 8.478, 22.344], [5.914, 2.68, 15.291], [2.45, 1.978, 20.757], [5.386, 5.727, 16.93], [4.2, 0.564, 21.242], [4.198, 5.812, 21.236], [9.094, 4.654, 15.455], [5.953, 7.224, 20.753], [4.093, 6.052, 19.024], [7.696, 1.931, 22.714], [0.677, 10.519, 17.155], [5.18, 3.099, 17.047], [2.563, 2.3, 18.717], [7.701, 7.181, 22.709], [0.699, 5.817, 21.24], [6.257, 7.238, 18.471], [0.696, 4.378, 22.769], [5.996, 0.609, 17.026], [1.054, 6.421, 18.754], [10.091, 3.178, 14.45], [4.198, 4.372, 22.764], [0.902, 4.836, 17.637], [2.112, 9.057, 17.518], [9.456, 1.98, 20.759], [2.451, 8.476, 22.342], [4.033, 9.876, 15.162], [7.832, 3.017, 15.473], [0.155, 5.423, 12.05], [7.744, 0.846, 19.1], [7.698, 4.374, 22.765], [7.442, 3.336, 18.771], [9.452, 9.951, 20.956], [7.584, 6.04, 19.109], [4.567, 9.732, 12.532], [5.949, 4.698, 20.95], [2.765, 7.616, 18.78], [4.495, 8.539, 18.282], [4.201, 7.179, 22.709], [2.449, 7.228, 20.756], [9.461, 7.23, 20.756], [9.212, 1.312, 17.051], [7.699, 5.813, 21.238], [0.483, 5.546, 15.726], [2.447, 4.7, 20.954], [7.7, 0.562, 21.243], [4.202, 9.621, 22.767], [7.699, 9.623, 22.768], [0.702, 9.626, 22.772], [1.205, 2.062, 13.693], [9.482, 4.21, 17.348], [5.121, 4.341, 14.644], [8.475, 0.745, 14.15], [7.417, 8.769, 18.968], [0.514, 0.996, 15.317], [8.344, 5.448, 11.394], [8.075, 6.156, 14.882], [1.818, 5.796, 14.638], [7.015, 7.557, 14.917], [9.282, 1.756, 15.316], [4.379, 4.543, 17.944], [9.391, 7.471, 18.608], [0.093, 0.878, 12.55], [1.972, 0.863, 11.004], [3.92, 7.572, 13.041], [6.931, 8.254, 16.544]]}, "run_times": ["melt and quench of 2 cells with the learned potential PET-MAD, 64 runs (160 atoms): 2,497 to 6,176 s each on 4 vCPUs (AMD EPYC, Intel Xeon).", "r²SCAN relaxation, 125 runs (160 atoms): 102 to 936 s each on 16 vCPUs (AMD EPYC, Intel Xeon).", "HSE06 single point, 4 runs (160 atoms): 386 to 855 s each on 16 vCPUs (AMD EPYC, Intel Xeon)."]}